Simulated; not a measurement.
{"formula": "Mg2As2O7", "space_group": "C2/m", "property": "spin–orbit splittings at the band edges", "method": {"name": "r²SCAN with spin–orbit coupling", "program": "dft", "known_error": "In our tests on 11 semiconductors with no atom heavier than tellurium, r²SCAN's split-off energies were typically 5% under the measured ones (in Carrier and Wei, arXiv:cond-mat/0403409), while its gaps are usually too narrow, and its spin splittings have had only one test against measurement (Sakano et al., arXiv:1205.3005)."}, "notes": ["The bands, and so the gap, were made self-consistent with spin–orbit coupling, with no atom moved.", "The crystal has an inversion, which with time reversal keeps every level twofold, so no band's spins are split.", "The remaining notes are on the crystal's structure and ground state.", "The gap in r²SCAN is typically 20 to 30% too narrow, by our tests."], "values": {"r²SCAN_gap_without_the_coupling_eV": 4.31, "r²SCAN_gap_with_the_coupling_eV": 4.31, "valence_top_at": "Γ", "conduction_bottom_at": "Γ", "valence_spin_splitting_meV": 0, "valence_spin_splitting_coefficient_α_eV_Å": 0, "conduction_spin_splitting_meV": 0, "conduction_spin_splitting_coefficient_α_eV_Å": 0}, "structure": {"cell": {"a": 6.564, "b": 8.528, "c": 4.773, "beta": 103.41}, "sites": [["Mg", "4g", 0, 0.3109, 0], ["As", "4i", 0.2344, 0, 0.4014], ["O", "2c", 0, 0, 0.5], ["O", "4i", 0.4025, 0, 0.7255], ["O", "8j", 0.2338, 0.1639, 0.2093]], "relaxed_in": "r²SCAN", "starting_structure": "a measured one from the Crystallography Open Database"}, "ground_state": {"method": "r²SCAN", "program": "dft", "energy_above_hull_meV_per_atom": 0, "magnetic_order": "none"}, "notes_on_the_results": {"notes": ["Without the coupling, neither edge is a threefold level that lies clear of the other bands, so no split-off energy is given."]}, "run_times": {"this_property": ["r²SCAN+SOC single point with band energies (11 atoms, 80 k-points, with a search for the band edges): 44 s on 16 vCPUs (AMD EPYC)."]}}